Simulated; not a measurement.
{"material": "P4/nmm ZrSiSe(001) on R-3m PdCoO₂(01-15)", "family": "joints between two conductors", "design": {"substrate": "PdCoO2", "film": "ZrSiSe", "fit": 1}, "method": "One abrupt interface between two stoichiometric slabs in vacuum, at 0 K, with the film strained to the substrate. Indices are on the axes of each space group's standard setting. Each crystal was relaxed beforehand in r²SCAN+rVV10 in VASP. The learned potential PET-MAD ranked its faces and endings, and with D3 chose the arrangement, and but for magnetic metals and some other magnets set the film's thinning and inner displacements and each slab's far face, which DFT holds as they are. r²SCAN+rVV10 in our DFT code (PAW, 480 eV, dipole correction) relaxed up to 6 Å on each side of the interface, and the same atoms of each slab alone, for up to three pairs of endings. The values are those of the pair with the highest work of separation less the cost of its two cuts, which is the potential's less what the bare slabs gain in DFT.", "check_against_measurements": {"summary": "The works were compared with published values for 30 pairs. The 6 pairs of solid elements, whose values rest on estimated surface energies, were 0.27 J/m² off (root mean square), but the 24 of a metal on a carbide, nitride or boride, mostly measured as liquid drops and then raised by 28% (the median by which the solid metals' calculated surface energies exceed their liquids' measured surface tensions), were 1.3 J/m² too high on average, and their differences hardly beat predicting none (1.15 against 1.26 J/m²). The work functions of 41 faces, nearly all of elements, were 0.31 eV off, and 0.11 eV too low on average. Works between other compounds, and the distance, are unchecked. About a fifth of the library was added after this comparison: most of its magnets, ordered alloys and semimetals, every crystal of over 24 atoms, and those with Pr, Nd or a noble gas.", "properties": {"work of separation": {"bar": "missed, with an error in a change of 1.18 J/m², against a bar of 0.45 and 1.44 for predicting no change", "least_change_taken_as_resolved": "1.45 J/m²"}, "contact potential": {"bar": "missed, with an error in a change of 0.41 eV, against a bar of 0.30 and 0.82 for predicting no change", "least_change_taken_as_resolved": "0.45 eV"}}}, "warnings": ["Nothing tests how far the two crystals would react in time, or whether this interface could be grown. Other faces, endings or oxygen contents can give very different values."], "caution": "Some of these results are doubtful; see the notes after them.", "substrate": {"formula": "PdCoO2", "space_group": "R-3m", "lattice_lengths_A": [2.817, 2.817, 17.74], "face": "(01-15)", "cells_in_the_ending": 1, "outer_planes_before_relaxing": "Pd, CoO₂ at 1.0 Å, Pd at 2.0 Å, CoO₂ at 3.0 Å", "on_the_relaxed_bare_face": "each element's outermost atom lies at a depth of 0.0 Å for Pd, 0.7 Å for O and 0.9 Å for Co", "bare_work_function_eV": 4.31}, "film": {"formula": "ZrSiSe", "space_group": "P4/nmm", "lattice_lengths_A": [3.61, 3.61, 8.538], "face": "(001)", "cells_in_the_ending": 1, "outer_planes_before_relaxing": "Se, Zr at 1.0 Å", "on_the_relaxed_bare_face": "each element's outermost atom lies at a depth of 0.0 Å for Se, 1.2 Å for Zr and 3.3 Å for Si", "note": "The lattice lengths are the unstrained crystal's, and the bare levels the strained film's.", "bare_work_function_eV": 4.95}, "fit": "8 cells of ZrSiSe(001) on 5 of PdCoO₂(01-15), with [1-10] along [50-5-1], in 101.1 Å² and 216 atoms; the film is strained by −0.6% and −2.5% in the plane and +2.2% along its normal", "values": {"work_of_separation_J_per_m2": 1.48, "shortest_distance_across_A": 2.34, "contact_potential_eV": 0.64}, "standard_errors": {}, "definitions": {"work_of_separation_J_per_m2": "The energy to part the interface into two relaxed slabs, with the film still strained.", "shortest_distance_across_A": "The shortest distance between an atom of the substrate and one of the film.", "contact_potential_eV": "The film's work function less the substrate's, on the bare faces that join."}, "search": ["the learned potential PET-MAD, with D3's dispersion, relaxed 32 placings of 2 pairs of endings, and has a work of separation of 1.49 J/m² for this one", "PdCoO₂ ends, before relaxing and in one cell of its face, in Pd, CoO₂ at 1.0 Å, Pd at 2.0 Å, CoO₂ at 3.0 Å", "ZrSiSe ends, before relaxing and in one cell of its face, in Se, Zr at 1.0 Å"], "other_endings": ["in the same DFT with PdCoO₂ ending in CoO₂, Pd at 1.1 Å, CoO₂ at 2.1 Å, which ranks 0.68 J/m² behind: contact potential −0.81 eV and work of separation 0.78 J/m², with a bare work function of 5.75 eV for PdCoO₂ and Se–Co nearest across (its joined cell's furthest atom, of Se, moved 0.26 Å)"], "bonding": "shortest distance across 2.34 Å (Se–Pd, the film's atom first); contacts within 1.17 times their covalent radii and 0.7 Å of both atoms' shortest: Se–Pd 7.9 per nm² at 2.34–2.96 Å, Se–Co 3.0 per nm² at 2.67–2.83 Å, Zr–Pd 2.0 per nm² at 2.95 Å", "structure": {"cell_A": [[-7.043, -7.176, 0.0], [7.043, -7.176, 0.0], [0.0, 0.0, 43.2]], "symbols": "O Co O Pd O Co O Pd O Co O Pd O Co O Pd O Co O Pd O Co O Pd O Co O Pd O Co O Pd O Co O Pd O Co O Pd O Co O Pd O Co O Pd O Co O Pd O Co O Pd O Co O Pd O Co O Pd O Co O Pd O Co O Pd O Co O Pd O Co O Pd O Co O Pd O Co O Pd O Co O Pd O Co O Pd O Co O Pd O Co O Pd O Co O Pd O Co O Pd O Co O Pd O Co O Pd Se Zr Si Si Zr Se Se Zr Si Si Zr Se Se Zr Si Si Zr Se Se Zr Si Si Zr Se Se Zr Si Si Zr Se Se Zr Si Si Zr Se Se Zr Si Si Zr Se Se Zr Si Si Zr Se Se Zr Si Si Zr Se Se Zr Si Si Zr Se Se Zr Si Si Zr Se Se Zr Si Si Zr Se Se Zr Si Si Zr Se Se Zr Si Si Zr Se Se Zr Si Si Zr Se Se Zr Si Si Zr Se", "substrate_atoms": 120, "positions_from_the_learned_potential_A": [[4.22, -9.59, 7.53], [2.82, -8.42, 7.75], [-4.23, -7.18, 7.77], [-2.82, -3.98, 8.69], [2.82, -8.17, 9.56], [-4.23, -6.93, 9.63], [-2.82, -5.68, 9.76], [2.82, -9.82, 10.68], [-4.23, -6.78, 11.53], [-2.82, -5.55, 11.66], [2.82, -11.47, 11.79], [4.23, -8.43, 12.66], [-2.82, -5.4, 13.54], [2.81, -11.32, 13.67], [-2.82, -2.9, 13.78], [-2.81, -7.03, 14.69], [2.82, -11.17, 15.56], [4.22, -9.93, 15.66], [2.82, -8.66, 15.83], [-4.22, -5.69, 16.66], [4.27, -9.75, 17.5], [2.85, -8.5, 17.71], [4.27, -7.29, 17.81], [-2.88, -4.26, 18.64], [-0.0, -2.41, 7.53], [5.63, -8.42, 7.75], [-1.41, -7.18, 7.77], [-0.0, -3.98, 8.69], [5.63, -8.17, 9.56], [-1.41, -6.93, 9.63], [-0.0, -5.68, 9.76], [-1.41, -2.65, 10.68], [-1.41, -6.78, 11.53], [-0.0, -5.55, 11.66], [-1.41, -4.29, 11.79], [-0.0, -1.25, 12.66], [0.0, -5.41, 13.55], [-1.41, -4.16, 13.67], [0.0, -2.92, 13.76], [0.0, -7.03, 14.71], [-1.41, -4.02, 15.56], [-0.0, -2.76, 15.63], [-1.41, -1.5, 15.74], [-1.4, -5.71, 16.74], [0.0, -2.55, 17.46], [5.65, -8.45, 17.57], [-0.0, -0.1, 17.74], [0.01, -4.17, 18.67], [-4.23, -9.59, 7.53], [-5.64, -8.42, 7.75], [1.41, -7.18, 7.77], [2.82, -3.98, 8.69], [-5.63, -8.17, 9.56], [1.41, -6.93, 9.63], [2.82, -5.68, 9.76], [1.41, -2.65, 10.68], [1.41, -6.78, 11.53], [2.82, -5.55, 11.66], [1.41, -4.29, 11.79], [-4.23, -8.43, 12.66], [2.83, -5.4, 13.54], [1.41, -4.16, 13.67], [2.82, -2.9, 13.78], [2.81, -7.03, 14.68], [1.41, -4.02, 15.56], [-4.23, -9.93, 15.66], [1.41, -1.5, 15.74], [1.41, -5.71, 16.74], [-4.27, -9.75, 17.51], [-5.65, -8.45, 17.57], [-4.27, -7.29, 17.82], [2.89, -4.26, 18.64], [1.41, -9.59, 7.53], [-0.0, -8.42, 7.75], [-0.0, -0.0, 7.77], [1.41, -11.15, 8.69], [-0.0, -8.17, 9.56], [-0.0, -14.11, 9.63], [1.41, -12.86, 9.76], [-0.0, -9.82, 10.68], [0.0, -13.96, 11.53], [1.41, -12.72, 11.66], [0.0, -11.47, 11.79], [1.41, -8.43, 12.66], [1.4, -12.56, 13.54], [-0.0, -11.3, 13.68], [1.41, -10.06, 13.81], [-5.63, -7.03, 14.64], [0.0, -11.15, 15.56], [1.41, -9.91, 15.72], [0.0, -8.65, 15.88], [0.0, -12.86, 16.61], [1.45, -9.77, 17.59], [0.0, -8.52, 17.77], [1.43, -7.31, 17.92], [1.36, -11.54, 18.65], [-1.41, -9.59, 7.53], [-2.82, -8.42, 7.75], [4.22, -7.18, 7.77], [-1.41, -11.15, 8.69], [-2.82, -8.17, 9.56], [4.22, -6.93, 9.63], [-1.41, -12.86, 9.76], [-2.82, -9.82, 10.68], [4.23, -6.78, 11.53], [-1.41, -12.72, 11.66], [-2.82, -11.47, 11.79], [-1.41, -8.43, 12.66], [-1.4, -12.56, 13.54], [-2.81, -11.32, 13.67], [-1.41, -10.06, 13.81], [5.63, -7.03, 14.64], [-2.81, -11.17, 15.56], [-1.41, -9.91, 15.72], [-2.81, -8.66, 15.84], [4.23, -5.69, 16.66], [-1.44, -9.77, 17.59], [-2.85, -8.5, 17.71], [-1.43, -7.31, 17.93], [-1.35, -11.54, 18.65], [-1.74, -7.38, 35.67], [-3.5, -9.18, 34.51], [-1.75, -9.18, 32.36], [-3.51, -7.38, 32.37], [-1.75, -7.38, 30.2], [-3.51, -9.17, 29.13], [-1.75, -7.38, 26.88], [-3.51, -9.17, 25.81], [-1.75, -9.17, 23.65], [-3.51, -7.38, 23.66], [-1.74, -7.39, 21.54], [-3.46, -9.11, 20.33], [1.78, -3.79, 35.67], [0.02, -5.59, 34.51], [1.78, -5.59, 32.36], [0.01, -3.79, 32.37], [1.77, -3.79, 30.2], [0.01, -5.59, 29.13], [1.77, -3.79, 26.88], [0.01, -5.59, 25.81], [1.77, -5.58, 23.66], [0.01, -3.79, 23.66], [1.78, -3.79, 21.5], [0.01, -5.64, 20.49], [-1.74, -3.79, 35.67], [-3.5, -5.59, 34.51], [-1.75, -5.59, 32.36], [-3.51, -3.79, 32.37], [-1.75, -3.79, 30.2], [-3.51, -5.59, 29.13], [-1.75, -3.79, 26.88], [-3.51, -5.59, 25.81], [-1.75, -5.58, 23.66], [-3.52, -3.79, 23.65], [-1.76, -3.79, 21.5], [-3.49, -5.63, 20.46], [1.78, -10.97, 35.67], [0.02, -12.76, 34.51], [-5.27, -5.59, 32.36], [0.01, -10.97, 32.37], [1.77, -10.97, 30.2], [0.01, -12.76, 29.13], [1.77, -10.97, 26.88], [0.01, -12.76, 25.81], [-5.27, -5.58, 23.64], [0.01, -10.96, 23.65], [1.76, -10.95, 21.48], [0.01, -12.78, 20.39], [-5.26, -7.38, 35.67], [0.02, -2.0, 34.51], [1.78, -2.0, 32.36], [0.01, -0.2, 32.37], [-5.27, -7.38, 30.2], [0.01, -2.0, 29.13], [-5.27, -7.38, 26.88], [0.01, -2.0, 25.81], [1.77, -2.0, 23.65], [0.01, -0.21, 23.66], [-5.27, -7.41, 21.51], [0.01, -1.97, 20.39], [5.3, -7.38, 35.67], [3.54, -9.18, 34.51], [-1.75, -2.0, 32.36], [3.54, -7.38, 32.37], [5.3, -7.38, 30.2], [3.53, -9.17, 29.13], [5.29, -7.38, 26.88], [3.53, -9.17, 25.81], [-1.75, -2.0, 23.65], [3.53, -7.38, 23.66], [5.29, -7.41, 21.51], [3.49, -9.11, 20.33], [1.78, -7.38, 35.67], [0.02, -9.18, 34.51], [1.78, -9.18, 32.36], [0.01, -7.38, 32.37], [1.77, -7.38, 30.2], [0.01, -9.17, 29.13], [1.77, -7.38, 26.88], [0.01, -9.17, 25.81], [1.77, -9.17, 23.65], [0.01, -7.38, 23.67], [1.77, -7.39, 21.54], [0.01, -9.1, 20.33], [-1.74, -10.97, 35.67], [3.54, -5.59, 34.51], [5.3, -5.59, 32.36], [3.54, -3.79, 32.37], [-1.75, -10.97, 30.2], [3.53, -5.59, 29.13], [-1.75, -10.97, 26.88], [3.53, -5.59, 25.81], [5.3, -5.58, 23.64], [3.54, -3.79, 23.65], [-1.74, -10.95, 21.48], [3.51, -5.63, 20.46]], "relaxed_positions_A": [[4.22, -9.59, 7.53], [2.82, -8.42, 7.75], [-4.23, -7.18, 7.77], [-2.82, -3.98, 8.69], [2.82, -8.17, 9.56], [-4.23, -6.93, 9.63], [-2.82, -5.68, 9.76], [2.82, -9.82, 10.68], [-4.23, -6.78, 11.53], [-2.82, -5.55, 11.66], [2.82, -11.47, 11.79], [4.23, -8.43, 12.66], [-2.82, -5.41, 13.55], [2.81, -11.32, 13.67], [-2.82, -2.91, 13.78], [-2.81, -7.04, 14.68], [2.81, -11.19, 15.56], [4.23, -9.94, 15.65], [2.82, -8.67, 15.81], [-4.23, -5.71, 16.66], [4.26, -9.77, 17.5], [2.85, -8.5, 17.68], [4.27, -7.31, 17.8], [-2.9, -4.27, 18.64], [-0.0, -2.41, 7.53], [5.63, -8.42, 7.75], [-1.41, -7.18, 7.77], [-0.0, -3.98, 8.69], [5.63, -8.17, 9.56], [-1.41, -6.93, 9.63], [-0.0, -5.68, 9.76], [-1.41, -2.65, 10.68], [-1.41, -6.78, 11.53], [-0.0, -5.55, 11.66], [-1.41, -4.29, 11.79], [0.0, -1.25, 12.66], [-0.0, -5.42, 13.55], [-1.41, -4.17, 13.67], [-0.0, -2.92, 13.76], [-0.0, -7.04, 14.71], [-1.41, -4.04, 15.56], [0.0, -2.78, 15.63], [-1.41, -1.52, 15.73], [-1.41, -5.72, 16.74], [-0.0, -2.58, 17.46], [5.65, -8.48, 17.56], [-0.0, -0.13, 17.73], [0.0, -4.22, 18.65], [-4.23, -9.59, 7.53], [-5.64, -8.42, 7.75], [1.41, -7.18, 7.77], [2.82, -3.98, 8.69], [-5.63, -8.17, 9.56], [1.41, -6.93, 9.63], [2.82, -5.68, 9.76], [1.41, -2.65, 10.68], [1.41, -6.78, 11.53], [2.82, -5.55, 11.66], [1.41, -4.29, 11.79], [-4.23, -8.43, 12.66], [2.82, -5.41, 13.55], [1.41, -4.17, 13.67], [2.82, -2.91, 13.78], [2.81, -7.04, 14.68], [1.41, -4.04, 15.56], [-4.23, -9.94, 15.66], [1.41, -1.52, 15.73], [1.41, -5.72, 16.74], [-4.26, -9.77, 17.5], [-5.65, -8.48, 17.57], [-4.27, -7.31, 17.8], [2.91, -4.27, 18.64], [1.41, -9.59, 7.53], [-0.0, -8.42, 7.75], [-0.0, -0.0, 7.77], [1.41, -11.15, 8.69], [-0.0, -8.17, 9.56], [-0.0, -14.11, 9.63], [1.41, -12.86, 9.76], [-0.0, -9.82, 10.68], [0.0, -13.96, 11.53], [1.41, -12.72, 11.66], [0.0, -11.47, 11.79], [1.41, -8.43, 12.66], [1.41, -12.57, 13.54], [-0.0, -11.31, 13.68], [1.41, -10.06, 13.8], [-5.63, -7.04, 14.64], [0.0, -11.17, 15.56], [1.41, -9.92, 15.7], [0.0, -8.66, 15.86], [0.0, -12.88, 16.61], [1.44, -9.78, 17.58], [0.0, -8.52, 17.75], [1.43, -7.33, 17.92], [1.36, -11.58, 18.65], [-1.41, -9.59, 7.53], [-2.82, -8.42, 7.75], [4.22, -7.18, 7.77], [-1.41, -11.15, 8.69], [-2.82, -8.17, 9.56], [4.22, -6.93, 9.63], [-1.41, -12.86, 9.76], [-2.82, -9.82, 10.68], [4.23, -6.78, 11.53], [-1.41, -12.72, 11.66], [-2.82, -11.47, 11.79], [-1.41, -8.43, 12.66], [-1.41, -12.57, 13.54], [-2.81, -11.32, 13.67], [-1.41, -10.06, 13.8], [5.63, -7.04, 14.64], [-2.81, -11.19, 15.56], [-1.41, -9.92, 15.7], [-2.82, -8.67, 15.82], [4.23, -5.71, 16.66], [-1.44, -9.78, 17.58], [-2.85, -8.5, 17.68], [-1.43, -7.33, 17.92], [-1.35, -11.58, 18.65], [-1.74, -7.38, 35.73], [-3.51, -9.17, 34.57], [-1.75, -9.17, 32.42], [-3.51, -7.38, 32.43], [-1.75, -7.38, 30.26], [-3.51, -9.17, 29.19], [-1.75, -7.38, 26.94], [-3.51, -9.17, 25.87], [-1.75, -9.18, 23.7], [-3.51, -7.38, 23.71], [-1.75, -7.4, 21.55], [-3.47, -9.13, 20.36], [1.78, -3.79, 35.73], [0.02, -5.58, 34.57], [1.77, -5.58, 32.42], [0.01, -3.79, 32.43], [1.77, -3.79, 30.26], [0.01, -5.58, 29.19], [1.77, -3.79, 26.94], [0.01, -5.58, 25.87], [1.77, -5.58, 23.7], [0.01, -3.79, 23.7], [1.78, -3.79, 21.51], [0.01, -5.64, 20.51], [-1.74, -3.79, 35.73], [-3.51, -5.58, 34.57], [-1.75, -5.58, 32.42], [-3.51, -3.79, 32.43], [-1.75, -3.79, 30.26], [-3.51, -5.58, 29.19], [-1.75, -3.79, 26.94], [-3.51, -5.58, 25.87], [-1.75, -5.58, 23.7], [-3.51, -3.79, 23.69], [-1.76, -3.79, 21.51], [-3.49, -5.63, 20.48], [1.78, -10.97, 35.73], [0.02, -12.76, 34.57], [-5.27, -5.58, 32.42], [0.01, -10.97, 32.43], [1.77, -10.96, 30.26], [0.01, -12.76, 29.19], [1.77, -10.96, 26.94], [0.01, -12.76, 25.87], [-5.28, -5.58, 23.69], [0.01, -10.97, 23.69], [1.76, -10.96, 21.51], [0.01, -12.78, 20.4], [-5.27, -7.38, 35.73], [0.02, -2.0, 34.57], [1.77, -2.0, 32.42], [0.01, -0.2, 32.43], [-5.27, -7.38, 30.26], [0.01, -1.99, 29.19], [-5.27, -7.38, 26.94], [0.01, -1.99, 25.87], [1.77, -2.01, 23.69], [0.01, -0.2, 23.7], [-5.27, -7.4, 21.54], [0.01, -1.96, 20.4], [5.3, -7.38, 35.73], [3.54, -9.17, 34.57], [-1.75, -2.0, 32.42], [3.53, -7.38, 32.43], [5.29, -7.38, 30.26], [3.53, -9.17, 29.19], [5.29, -7.38, 26.94], [3.53, -9.17, 25.87], [-1.75, -2.01, 23.69], [3.53, -7.38, 23.71], [5.29, -7.4, 21.54], [3.49, -9.13, 20.36], [1.78, -7.38, 35.73], [0.02, -9.17, 34.57], [1.77, -9.17, 32.42], [0.01, -7.38, 32.43], [1.77, -7.38, 30.26], [0.01, -9.17, 29.19], [1.77, -7.38, 26.94], [0.01, -9.17, 25.87], [1.77, -9.18, 23.7], [0.01, -7.38, 23.72], [1.77, -7.4, 21.55], [0.01, -9.13, 20.35], [-1.74, -10.97, 35.73], [3.54, -5.58, 34.57], [5.29, -5.58, 32.42], [3.53, -3.79, 32.43], [-1.75, -10.96, 30.26], [3.53, -5.58, 29.19], [-1.75, -10.96, 26.94], [3.53, -5.58, 25.87], [5.3, -5.58, 23.69], [3.53, -3.79, 23.69], [-1.74, -10.96, 21.51], [3.51, -5.63, 20.48]], "largest_force_eV_per_A": 0.013}, "notes_on_the_results": {"warnings": ["ZrSiSe has few states at its Fermi level, which its faces, strain or doping can therefore move, and it's calculated without spin–orbit coupling."]}, "run_times": ["structure search with the learned potential PET-MAD and D3 (216 atoms): 541 s on 16 vCPUs (AMD EPYC).", "r²SCAN+rVV10 relaxation of a slab in our DFT code, 5 runs (96 to 216 atoms): 62 to 989 s each on 16 vCPUs (AMD EPYC).", "r²SCAN+rVV10 single point of a slab in our DFT code, 2 runs (216 atoms): 657 to 671 s each on 60 vCPUs (Intel Xeon).", "r²SCAN+rVV10 single point of a slab in our DFT code, 3 runs (96 to 120 atoms): 106 to 208 s each on 16 vCPUs (AMD EPYC)."]}